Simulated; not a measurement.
{"series": "N in place of O, in a stack of amorphous Al₂O₃ between W(110) electrodes with 6.2 more O per nm², by its depth", "what_changes": "its depth", "about": "These values are gathered from the members' own records, and the series may have further members that aren't given here. A pair of members is compared in the methods that have both. The methods disagree on it if two put it in opposite orders, each by more than any stated margin, and it's otherwise too close to tell if one is within that margin. Signs are counted likewise. A percentage is null where the mean size is within the margin. Agreement between methods doesn't show that they're right.", "quantities": [{"quantity": "the formation energy at the electrode's Fermi level, with atoms from their elements, in eV", "methods_and_checks": ["Plane-wave PAW DFT, with waves that fade out about a cutoff of 510 eV and end at 561, a shifted 2×2×1 k-mesh and 0.2 eV of Gaussian smearing, extrapolated to none. The meta-GGA r²SCAN relaxed all the atoms, and so did the screened hybrid HSE06 for a defect that was put over 3.5 Å into the oxide. The other values, with the meta-GGA LAK's and the GGA PBEsol's, are single points on r²SCAN's structures. Each functional's last run had a search for lower electronic states, and a free spin unless a note says otherwise. A hybrid gives the oxide the widest gap of these, and is the least suited to the metal. Against 10 measured barriers for electrons, in stacks with stoichiometric interfaces, HSE06 was 1.34 eV off on average (42% of their size), mostly too low. That failed our check, as it did no better between like cases than predicting no change. Against 8 measured barriers for electrons, in stacks with oxidised interfaces, HSE06 was 0.80 eV off on average (25% of their size), mostly too low. That failed our check, as it did no better between like cases than predicting no change. A defect's shift of the barrier had the measured sign in 9 of 9 cases in HSE06, as a median over sites, though 7 of those medians were under 0.1 eV. No formation energy or size of a shift was checked. The members also differ in their sites' own bonding. The cell is neutral, so any charge on the defect comes from the electrodes, whose Fermi level sets it. Every value is for this cell's 8.8 × 10¹³ defects per cm², with no correction to a lone defect. Inside the oxide that density favours smaller charges, lowers a positive defect's levels and raises a negative one's. No value has vibrations or temperature. "], "members": [{"member": "1.2 Å from the electrode's outer plane at interface 1, where O244 had three W and one Al", "HSE06": 1.96, "LAK": 2.15, "r²SCAN": 2.06, "PBEsol": 1.86}, {"member": "8.8 Å from the electrode's outer plane at interface 1, in the amorphous Al₂O₃, where O94 had three Al", "note": "Its charge state is −1 in HSE06, LAK and r²SCAN. In r²SCAN Al120 has left its site, 9.4 Å from the electrode's outer plane at interface 2, in the amorphous Al₂O₃, for a place 1.7 Å away and 8.2 Å from the electrode's outer plane at interface 1, in the amorphous Al₂O₃. So the values are of the defect together with that rearrangement. The values in LAK are of another structure than r²SCAN's lowest, which doesn't have the same rearrangement. In HSE06 and r²SCAN the bonding also changed over 5 Å from the defect (6 bonds), which is particular to this model, and the bands' shifts include that dipole. Atoms there moved by up to 1.6 Å, so in another cell the energy could differ by half an eV or more. By a continuum model that is good to about a factor of two, with a charge of −1 its periodic copies raise the formation energy by roughly 0.1 eV, against a lone defect's between the same electrodes.", "HSE06": 3.39, "LAK": 3.22, "r²SCAN": 3.33}], "agreement": {"margin": 0.05, "all methods": {"on_each_member's_sign": {"agree": 2, "disagree": 0}, "on_each_pair's_order": {"agree": 1, "disagree": 0}}, "LAK against HSE06": {"on_each_member's_sign": {"agree": 2, "disagree": 0}, "on_each_pair's_order": {"agree": 1, "disagree": 0}, "mean_difference": 0.01, "mean_absolute_difference_as_percent_of_the_mean_size": 6.7, "mean_absolute_difference_in_changes_between_members_as_percent_of_their_mean_size": 25.2}, "r²SCAN against HSE06": {"on_each_member's_sign": {"agree": 2, "disagree": 0}, "on_each_pair's_order": {"agree": 1, "disagree": 0}, "mean_difference": 0.02, "mean_absolute_difference_as_percent_of_the_mean_size": 3.0, "mean_absolute_difference_in_changes_between_members_as_percent_of_their_mean_size": 11.2}}}]}